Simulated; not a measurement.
{"material": "amorphous Si₇₅Ti₁₄Ca₁₁ oxide", "family": "silicate glasses and oxynitrides", "design": {"base": "Si", "second": "Ca", "second_percent": 11, "third": "Ti", "third_percent": 14, "fourth": null, "fourth_percent": 0, "nitrogen": 0}, "nominal_atomic_percent": {"Ca": 3.81, "O": 65.4, "Si": 25.95, "Ti": 4.84}, "method": "One cell of this glass, which learned potentials quenched from the melt and DFT then relaxed. One cell's values scatter about the glass's. Springs kept the hot anions from pairing. So fast a quench leaves more disorder than a real glass has, and the composition may really crystallise or unmix. VASP then calculated the cells in r²SCAN+rVV10 at one k-point, without spin. A cell counts as relaxed if no force is over 0.15 eV/Å. A learned potential proposes how the ions follow a strain or a field, and directions in which it slides are pinned. That can leave one cell's modulus a fifth too high. The moduli are Voigt's averages, an upper bound. Neighbours are counted within 1.32 times the cation's usual distance to its three nearest anions, and their means are over the cations. The mean bond length averages each kind of bond's median. The formation energy is from the elements' crystals and molecules, whose runs had their own cutoff and k-meshes, with no correction. The electrons' responses are plain r²SCAN's. The spectrum is of independent electrons on a finer mesh, with the empty bands raised by HSE06's shift. Tauc's line is fitted where α is 30,000 to 100,000 per cm, and no gap is given where it ends well below the cells' lowest transitions. The index is at 633 nm, from ε∞ in a finite field, with that spectrum's dispersion.", "check_against_measurements": {"summary": "Against measurements on dense films and bulk glasses of oxides and oxynitrides, this method's mean error, and its root-mean-square error in a change, were: density 1% low and 5% (45 cases); Young's modulus 18% low and 21% (29 cases); index 1% high and 3% (34 cases); dielectric constant κ 3% low and 37% (76 cases); Tauc gap 13% low and 23% (31 cases, and 1 with no value). Over amorphous materials of all sorts, they were 1% high and 2% for 50 bond lengths, and 1% high and 13% for 53 coordination numbers. No formation energy or thermal conductivity was compared.", "properties": {"density": {"bar": "met", "least_change_taken_as_resolved": "12%"}, "Young's modulus": {"bar": "missed, with an error in a change of 21% (23% among films), against a bar of 11% and 64% for predicting no change", "least_change_taken_as_resolved": "26%"}, "refractive index": {"bar": "missed, with an error in a change of 4.1% among films, against a bar of 3.5% and 19% for predicting no change", "least_change_taken_as_resolved": "7%"}, "dielectric constant κ": {"bar": "missed, with an error in a change of 37% (45% among films), against a bar of 15% and 90% for predicting no change", "least_change_taken_as_resolved": "57%"}, "Tauc gap": {"bar": "missed, with an error in a change of 23%, against a bar of 9% and 39% for predicting no change", "least_change_taken_as_resolved": "26%"}, "mean bond length": {"bar": "missed, with an error in a change of 2.7% among films, against a bar of 2% and 22% for predicting no change", "least_change_taken_as_resolved": "4%"}, "mean coordination number": {"bar": "missed, with an error in a change of 13% (15% among films), against a bar of 10% and 69% for predicting no change", "least_change_taken_as_resolved": "17%"}}}, "atoms_in_the_cell": {"Ca": 3, "O": 65, "Si": 26, "Ti": 5}, "density_g_per_cm3": 2.57, "youngs_modulus_gpa": 77.422, "mean_coordination": 4.471, "mean_bond_length_angstrom": 1.789, "formation_energy_ev_per_atom": -3.034, "static_dielectric_constant": 6.395, "refractive_index": 1.621, "tauc_gap_ev": 4.153, "bulk_modulus_gpa": 49.925, "shear_modulus_gpa": 31.18, "electronic_dielectric_constant": 2.572, "hse06_gap_between_levels_at_gamma_ev": 4.342, "failures": [], "structure_from_the_learned_potential": {"cubic_cell_side_angstrom": 11.176, "positions_angstrom": {"Ca": [[7.688, 1.67, 1.123], [9.699, 7.363, 5.148], [5.366, 3.098, 6.934]], "O": [[10.767, 2.219, 3.131], [7.467, 4.01, 7.312], [0.621, 0.011, 2.043], [8.824, 2.349, 5.746], [5.056, 6.776, 10.365], [8.579, 1.772, 8.255], [8.671, 8.758, 0.098], [11.174, 6.245, 6.26], [6.383, 6.245, 1.308], [7.372, 1.383, 3.616], [7.734, 5.801, 10.326], [1.933, 2.007, 4.42], [1.46, 3.37, 9.126], [11.037, 1.122, 5.487], [10.132, 3.892, 7.426], [9.104, 5.119, 5.368], [10.042, 1.615, 0.606], [10.919, 1.283, 9.164], [5.427, 0.214, 8.177], [6.531, 10.164, 10.286], [3.077, 4.409, 7.078], [0.138, 8.504, 0.705], [5.415, 5.33, 6.364], [3.974, 10.929, 10.298], [0.233, 3.802, 5.154], [2.497, 7.376, 0.041], [3.732, 9.512, 6.844], [7.602, 9.943, 3.797], [5.526, 7.794, 7.713], [1.138, 3.032, 0.874], [10.089, 9.87, 4.813], [1.183, 10.19, 6.237], [6.289, 0.071, 1.77], [3.035, 5.365, 9.594], [2.973, 1.137, 2.066], [4.176, 3.108, 8.927], [3.213, 7.851, 8.81], [1.632, 9.674, 10.132], [6.755, 3.631, 4.867], [8.944, 10.776, 9.681], [3.548, 0.628, 6.149], [7.16, 5.934, 3.828], [2.924, 3.71, 2.485], [9.556, 8.574, 2.656], [7.734, 7.161, 6.388], [2.609, 10.587, 3.783], [2.301, 0.149, 8.31], [5.898, 1.623, 10.357], [6.508, 1.337, 6.094], [7.946, 4.215, 1.671], [3.607, 5.06, 4.521], [4.482, 2.548, 4.297], [5.45, 4.273, 2.621], [10.107, 3.96, 10.61], [5.799, 4.24, 10.7], [9.747, 6.492, 1.062], [3.786, 2.796, 0.278], [5.283, 11.011, 4.371], [7.87, 8.537, 8.701], [3.366, 6.986, 6.325], [2.515, 9.577, 1.386], [9.367, 0.082, 2.5], [9.957, 10.783, 7.296], [6.786, 9.663, 6.527], [1.754, 1.1, 10.752]], "Si": [[7.411, 2.187, 5.0], [4.142, 3.921, 3.494], [10.59, 1.073, 1.994], [2.175, 10.87, 2.268], [5.46, 0.097, 9.797], [2.604, 2.611, 1.342], [4.917, 2.948, 10.387], [6.223, 5.809, 10.929], [9.801, 8.096, 1.079], [3.84, 5.476, 6.05], [3.969, 8.002, 7.413], [8.76, 3.046, 7.262], [3.465, 6.839, 10.045], [2.385, 11.098, 9.909], [9.166, 9.964, 3.422], [10.866, 10.801, 5.964], [6.532, 11.114, 3.309], [0.364, 2.337, 4.547], [7.999, 9.514, 9.995], [6.791, 5.159, 2.457], [10.561, 4.799, 6.12], [2.803, 4.067, 8.675], [7.028, 8.249, 7.336], [2.578, 10.693, 6.886], [1.669, 8.755, 0.274], [9.632, 0.568, 8.593]], "Ti": [[9.006, 5.031, 0.263], [7.274, 5.299, 5.627], [5.569, 10.966, 6.374], [3.415, 1.02, 4.302], [0.328, 2.52, 10.424]]}}, "structure_relaxed_by_dft": {"cubic_cell_side_angstrom": 11.122, "positions_angstrom": {"Ca": [[7.618, 1.676, 1.117], [9.701, 7.326, 5.136], [5.226, 3.098, 6.742]], "O": [[10.755, 2.227, 3.107], [7.374, 3.989, 7.254], [0.62, 0.003, 2.003], [8.786, 2.291, 5.798], [5.037, 6.804, 10.247], [8.587, 1.813, 8.353], [8.62, 8.66, 0.135], [0.031, 6.224, 6.301], [6.33, 6.231, 1.263], [7.354, 1.319, 3.634], [7.716, 5.84, 10.248], [1.957, 2.026, 4.42], [1.439, 3.363, 9.029], [10.989, 1.13, 5.451], [10.056, 3.898, 7.442], [9.085, 5.104, 5.34], [9.974, 1.649, 0.617], [10.966, 1.196, 9.224], [5.402, 0.128, 8.171], [6.528, 10.085, 10.302], [3.042, 4.409, 6.973], [0.123, 8.388, 0.689], [5.341, 5.313, 6.157], [4.02, 10.865, 10.362], [0.242, 3.795, 5.173], [2.481, 7.331, 11.116], [3.721, 9.517, 6.785], [7.54, 9.848, 3.755], [5.479, 7.736, 7.605], [1.128, 3.108, 0.783], [10.031, 9.834, 4.838], [1.171, 10.199, 6.335], [6.21, 0.096, 1.76], [3.048, 5.343, 9.485], [2.996, 1.005, 2.071], [4.155, 3.076, 8.811], [3.156, 7.841, 8.701], [1.63, 9.732, 10.216], [6.793, 3.603, 4.773], [8.934, 10.695, 9.695], [3.544, 0.705, 6.161], [7.136, 5.916, 3.769], [2.877, 3.483, 2.357], [9.546, 8.517, 2.688], [7.719, 7.116, 6.343], [2.505, 10.527, 3.889], [2.384, 0.218, 8.374], [5.952, 1.624, 10.244], [6.454, 1.335, 6.091], [7.845, 4.172, 1.617], [3.441, 5.014, 4.383], [4.473, 2.558, 4.288], [5.353, 4.28, 2.573], [10.008, 3.973, 10.469], [5.796, 4.261, 10.538], [9.657, 6.407, 1.147], [3.887, 2.74, 0.256], [5.225, 10.939, 4.36], [7.818, 8.477, 8.666], [3.313, 6.992, 6.191], [2.469, 9.393, 1.53], [9.325, 0.077, 2.511], [9.877, 10.783, 7.301], [6.781, 9.616, 6.472], [1.923, 1.21, 10.871]], "Si": [[7.397, 2.148, 5.003], [4.024, 3.853, 3.383], [10.534, 1.071, 1.988], [2.142, 10.734, 2.345], [5.483, 0.075, 9.788], [2.57, 2.385, 1.124], [4.947, 2.939, 10.252], [6.188, 5.825, 10.819], [9.745, 8.013, 1.116], [3.752, 5.469, 5.891], [3.926, 7.981, 7.304], [8.686, 3.04, 7.286], [3.443, 6.827, 9.93], [2.451, 11.108, 9.973], [9.115, 9.909, 3.438], [10.803, 10.781, 5.987], [6.473, 11.035, 3.294], [0.389, 2.349, 4.533], [7.979, 9.433, 9.973], [6.706, 5.137, 2.418], [10.514, 4.788, 6.139], [2.786, 4.049, 8.57], [6.997, 8.201, 7.283], [2.586, 10.722, 6.923], [1.657, 8.686, 0.319], [9.627, 0.578, 8.643]], "Ti": [[8.914, 5.016, 0.254], [7.237, 5.275, 5.557], [5.536, 10.896, 6.367], [3.416, 1.016, 4.275], [0.254, 2.638, 10.37]]}}, "run_times": ["melt and quench on the learned potential PET-MAD-S 1.6 (with VASP's single points, to correct its pressure), 6 runs (98 to 101 atoms): 9,256 to 19,750 s each on 4 vCPUs (AMD EPYC).", "r²SCAN+rVV10 relaxation in VASP, 6 runs (98 to 101 atoms): 525 to 946 s each on 16 vCPUs (AMD EPYC, Intel Xeon).", "r²SCAN response to a field in VASP, 4 runs (99 to 101 atoms): 1,480 to 2,068 s each on 16 vCPUs (AMD EPYC, Intel Xeon).", "r²SCAN+rVV10 force constants in VASP, 4 runs (99 to 101 atoms): 455 to 1,275 s each on 16 vCPUs (AMD EPYC, Intel Xeon).", "r²SCAN+rVV10 elastic constants in VASP, 6 runs (98 to 101 atoms): 926 to 1,623 s each on 16 vCPUs (AMD EPYC, Intel Xeon).", "HSE06 levels in VASP, 4 runs (99 to 101 atoms): 166 to 237 s each on 16 vCPUs (AMD EPYC).", "r²SCAN optical spectrum in VASP, 4 runs (99 to 101 atoms): 483 to 1,072 s each on 16 vCPUs (AMD EPYC).", "r²SCAN response to a field in VASP (again, by damped steps, as the Born charges had missed their sum rule) (99 atoms): 2,850 s on 16 vCPUs (AMD EPYC)."]}